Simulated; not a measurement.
{"formula": "Si0.967W0.033C", "space_group": "F-43m", "property": "random alloy", "of": {"alloy": "Si1-xWxC", "x": 0.033}, "method": {"name": "r²SCAN on a special quasirandom cell of 60 atoms, at 0 K and without the entropy of mixing; the gap is HSE06's without spin–orbit coupling, from that cell's highest filled level to its lowest empty one", "program": "The DFT code, and icet 4.0 for the arrangement", "known_error": "In our one test on a magnet of a 4d or 5d metal HSE06's gap was about 2 eV wider than the measured one, and in 44 magnetic insulators of 3d metals it missed by 0.7 eV on average."}, "notes": ["The gap is that of one small arrangement, whose outermost levels may lie on a few atoms, so it can differ in a larger cell.", "In our tests two codes' mixing energies differed by up to 1.3 meV per atom, which here would be 0.08 eV in the interaction parameter.", "HSE06 can hold up the moments of an open d shell, and open a false gap in a compound that is really a metal, or make a real gap far too wide.", "Spin–orbit coupling is left out, though it is strong on W, and can change or remove the moments, and with them the order and any gap.", "The cell holds a single W atom, so it shows an isolated impurity and no clusters.", "The distances are means over each shared site's 4 nearest atoms.", "Our list of phases has no other structure of this formula, so none was compared."], "caution": "Some of these results are doubtful; see the notes after them.", "values": {"band_gap_eV": 0.59, "mixing_energy_meV_per_atom": 47.7, "interaction_parameter_eV_per_shared_site": 2.963, "formation_energy_eV_per_atom": -0.225, "net_spin_moment_μB_per_atom": 0.03, "mean_sizes_of_spin_moments_in_atomic_spheres_μB": {"W": 0.76}, "density_g_per_cm3": 3.59, "volume_Å3_per_atom": 10.47, "volume_above_vegards_law_percent": 0.5, "mean_nearest_neighbour_distances_Å": {"Si–C": 1.89, "W–C": 2.03}}, "structure": {"cell": {"a": 4.375}, "sites": [[{"Si": 0.967, "W": 0.033}, "4a", 0, 0, 0], ["C", "4c", 0.25, 0.25, 0.25]], "relaxed_in": "r²SCAN", "starting_structure": "one between the relaxed SiC and WC, both begun in the structure of SiC, which is a measured one from the Crystallography Open Database"}, "ground_state": {"method": "r²SCAN", "program": "dft", "energy_above_hull_meV_per_atom": 71}, "notes_on_the_results": {"notes": ["By a learned potential, WC would distort in this structure and gain 58 meV per atom. Its energy and volume leave that out, while the alloy's cell was free to distort, so the mixing energy may be too low, and the departure from Vegard's law may be the distortion's.", "Among measured and predicted phases the hull is of SiC (P6_3mc) and WC (P-6m2), and lies 23 meV per atom below the end members in this structure, from which the mixing energy is taken.", "The mixing energy takes the end members on the cell's own k-points, and would be 47.7 meV per atom with them on their usual meshes. In our tests on small cells of metals, the k-points left errors of up to 4 meV per atom in the mixing energy.", "Neither end member was found to have moments, and the cell was started with parallel spins on W. Another cell, which was started without spin, gave a mixing energy of 57.7 meV per atom, at x = 0.0333. No other start was tried, so a lower state may exist.", "One atom has most of the cell's spin, so the net moment is an isolated impurity's, and tells of no order.", "The structure is the supercell's average, in SiC's symmetry, and the atoms lie up to 0.14 Å from its sites. A learned potential took the relaxation's first steps, and DFT finished it.", "The formation energy is relative to diamond Si, bcc W and graphite."]}, "run_times": {"this_property": ["r²SCAN single point, 11 runs: from 4 s (2 atoms, 7×7×7 k-mesh, spin-polarised) to 9 s (4 atoms, 1,372 k-points, spin-polarised, light settings) on 4 vCPUs, summing to 64 s.", "r²SCAN single point, 6 runs: from 18 s (2 atoms, 11,340 k-points) to 5.7 min (60 atoms, 378 k-points, spin-polarised) on 16 vCPUs (AMD EPYC), summing to 12 min.", "r²SCAN relaxation, 6 runs (2 atoms): from 5 s (432 k-points, 4 steps) to 10 s (6×6×6 k-mesh, spin-polarised, 8 steps) on 4 vCPUs, summing to 47 s.", "r²SCAN relaxation, 2 runs (60 atoms, 80 k-points): 64 s (4 steps) and 3.1 min (spin-polarised, 5 steps) on 16 vCPUs (AMD EPYC).", "r²SCAN single point with band energies, 5 runs (2 atoms): from 3 s (432 k-points, bands at 4 k-points) to 6 s (432 k-points, bands at 23 k-points) on 4 vCPUs, summing to 24 s.", "r²SCAN single point with band energies, 2 runs (60 atoms, 378 k-points, spin-polarised): 9.2 min (bands at 60 k-points) and 12 min (bands at 238 k-points) on 16 vCPUs (AMD EPYC).", "The learned potential PET-MAD, first guess at the structure, which DFT may not use (2 atoms): 10 s on 4 vCPUs (Intel Xeon).", "The learned potential PET-OMat, relaxations of the shaken end members, with the choice of their supercell (60 atoms): 32 s on 4 vCPUs (Intel Xeon).", "icet and the learned potential PET-OMat, search for a special quasirandom structure, and its relaxation to start DFT from (60 atoms): 16 s on 4 vCPUs (Intel Xeon).", "HSE06 single point with band energies, 2 runs (60 atoms, 18 k-points, spin-polarised): 2.5 min (bands at 3 k-points) and 3.7 min (bands at 8 k-points) on 32 vCPUs (AMD EPYC).", "HSE06 single point (60 atoms, 18 k-points, spin-polarised): 9.0 min on 32 vCPUs (AMD EPYC).", "Together these used 18 vCPU-hours.", "Its runs, timed or not, include those on its pure end members."]}}